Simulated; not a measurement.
{"formula": "Sc3Fe2Si3", "space_group": "Cmcm", "property": "dilute substitutional solute", "of": {"solute": "Sb"}, "method": {"name": "r²SCAN supercell, relaxed in a fixed cell and corrected for its strain", "program": "dft", "known_error": "In pure non-magnetic metals, plain r²SCAN missed 22 measured heats of solution by 0.13 eV on average and up to 0.5, 32 changes of volume by 0.6 Å³ and up to 3.8, with transition metals' the worst, and 18 bindings with a vacancy by 0.07 eV and up to 0.2, and all three heats at saturation were 0.3 to 0.7 eV too high; no compound was checked; no magnet was checked in this functional."}, "notes": ["One atom of Sb took the place of one of Si or Sc or Fe in an antiferromagnetic supercell of 80 atoms that repeats every 9.9 Å, and the atoms were relaxed in the fixed cell. Each of five unlike sites was calculated.", "An element's sites are numbered in the order in which the structure lists them.", "The remaining notes are on the crystal's structure and ground state.", "r²SCAN puts the magnetic metals Cr, Fe and Co too low in energy beside many of their compounds, so one that has been made can seem unstable, most of all where that element is among its competing phases.", "r²SCAN can give a metal moments that are too large, or that the real one lacks, and can choose the wrong order."], "values": {"replaces": "Si", "site": ["Si", "4c", 0, 0.8297, 0.25], "heat_of_solution_from_its_element_eV": -1.14, "chemical_potential_of_the_replaced_atom_for_that_heat_from_its_element_eV": -1.07, "heat_of_solution_at_saturation_eV": 0.38, "change_of_volume_Å3_per_solute_atom": 8.7}, "structure": {"cell": {"a": 3.964, "b": 9.935, "c": 13.013}, "sites": [["Sc", "4c", 0, 0.1347, 0.25], ["Sc", "8f", 0, 0.417, 0.1129], ["Fe", "8f", 0, 0.2849, 0.583], ["Si", "4c", 0, 0.8297, 0.25], ["Si", "8f", 0, 0.1137, 0.0403]], "relaxed_in": "r²SCAN", "starting_structure": "a calculated one from the Materials Project"}, "ground_state": {"method": "r²SCAN", "program": "dft", "energy_above_hull_meV_per_atom": 4, "magnetic_order": "antiferromagnetic"}, "notes_on_the_results": {"notes": ["Its heat of solution on Si1 is −1.14 eV, counted from rhombohedral Sb (space group R-3m), so dissolving it gives off heat. That is for the growth of the host that favours the solute most, with a chemical potential, counted from the element at 0 K, of −1.07 eV for Si, in equilibrium with solid ScFeSi from the Materials Project, solid Sc₂FeSi₂ from the Materials Project and solid Sc₂Fe₃Si from the Materials Project. The heat would be 0.05 eV on Si2, 1.74 eV on Sc1, 2.14 eV on Sc2 and 2.18 eV on Fe, in the growth that favours each. So those differences needn't be site preferences. The Sb prefers the site of Si1 to that of Sc1 by 2.96 eV where the host is grown poorest in Si, and the site of Si1 to that of Sc1 by 2.81 eV where it is poorest in Sc or Fe. At saturation the heat on Si1 is 0.38 eV, with chemical potentials, counted from the elements at 0 K, of −1.44 eV for Sb and −0.99 eV for Si, in equilibrium with solid ScFeSi from the Materials Project, solid Sc₂FeSi₂ from the Materials Project and solid ScSb from the Materials Project. The higher the heat at saturation, the less dissolves.", "With the Sb on Si1, relaxing moves the nearest atoms: 2 Fe by 0.11 Å outwards; 6 Sc by 0.10 Å outwards on average. The Sb ends 0.05 Å off the site, and as nearest neighbours has 2 Fe at 2.59 Å and 7 Sc at 2.88 to 3.06 Å. By the cell's stress and the host's bulk modulus, each atom of Sb would swell the crystal by 8.7 Å³, or 54% of a mean atom's volume. For the fixed cell's strain, 0.01 eV has been taken off its energy there. The Sb has next to no moment.", "On Si2 the Sb would change the volume by +12.2 Å³, and has 3 Fe at 2.45 to 2.53 Å, 1 Si at 2.65 Å and 3 Sc at 2.81 to 2.94 Å. On Sc1 it would change the volume by +1.5 Å³, and has 5 Si at 2.82 to 3.17 Å, 4 Fe at 3.08 Å and 4 Sc at 3.33 Å. On Sc2 it would change the volume by +1.5 Å³, and has 7 Si at 2.79 to 3.35 Å, 4 Fe at 2.83 to 2.98 Å and 3 Sc at 3.29 Å. On Fe it would change the volume by +14.9 Å³, ends 0.63 Å off the site, and has 4 Si at 2.57 to 2.95 Å and 5 Sc at 2.82 to 3.03 Å.", "No site between the atoms was calculated. Each cell was relaxed again after the Sb had been pushed 0.3 Å off its place, so that no symmetry could hold it. That gained no more than 0.02 eV. A lower form may still have been missed. Zero-point motion and the entropy of vibrations are left out."]}, "run_times": {"this_property": ["Choice of a supercell: 2 s on 16 vCPUs (AMD EPYC).", "r²SCAN single point, 8 runs (spin-polarised): from 61 s (16 atoms, 720 k-points) to 11 min (80 atoms, 144 k-points) on 16 vCPUs (AMD EPYC), summing to 51 min.", "r²SCAN relaxation in a fixed cell, 15 runs (80 atoms, 18 k-points, spin-polarised): from 2.3 min (4 steps) to 5.8 min (10 steps) on 16 vCPUs (AMD EPYC), summing to 51 min.", "Together these used 27 vCPU-hours.", "Its runs, timed or not, include those on the perfect crystal, but not any shared ones behind its elements' energies and its competing phases."]}}